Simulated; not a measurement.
{"material": "amorphous Lu₂Zr₂O₇ on GaN", "family": "amorphous insulators on GaN and silicon carbide", "design": {"channel": "GaN", "host": "Lu", "guest": "Zr", "share": 0.5, "nitrogen": 0}, "what": "one periodic stack of amorphous Lu₂Zr₂O₇ and GaN(0001), with two interfaces", "formula": "Ga120Lu20Zr20H18N120O79", "method": "Quenched from the melt with the learned potential PET-MAD, and partly relaxed in r²SCAN with the channel's inner planes held. The barriers use this stack's line-up, HSE06 edges for the channel, and dielectric-dependent PBE0 edges for the vibrating glass. The channel is two mirrored halves, whose backs are capped with hydrogen and face each other across a gap.", "check_against_measurements": {"summary": "Barriers for holes were compared with 18 photoemission values from three groups, mostly of simple oxides on GaN. A change of insulator within one group's values was 0.63 eV off, against 1.03 eV for predicting no change, but among the metal oxides alone it was hardly better than predicting no change. Barriers for electrons failed the same check (1.6 eV off, no better than no change), and oxynitrides, the interface's own dipole and the other properties are unchecked.", "properties": {"barrier for holes": {"bar": "missed, with an error in a change of 0.63 eV, where 0.5 was allowed and predicting no change gives 1.03", "least_change_taken_as_resolved": "0.65 eV"}}, "failed": {"barrier for electrons": "an error in a change of 1.63 eV, against a bar of 0.50 and 1.60 for predicting no change"}}, "known_limit": "Against 12 measured cases on GaN and SiC, ten of this method's conduction edges were within about 0.8 eV, as often high as low. MgO's was about 3 eV too low, and that of an oxide of Al and Ti 1.5 eV too high. So a change in the barrier for electrons between insulators was no better than predicting none.", "caveats": ["By our own rule, a cell is partly crystallised if its cations' strongest Bragg peak is over half a perfect crystal's. Glassy ones have 0.15 to 0.4 of it, and some lie between.", "The hybrid's gaps of these glasses can miss those of real films by about 2 eV either way. Silica's is 9.9 eV against a measured 8.9 (Afanas'ev and Stesmans, 2000), and MgO's barriers on GaN are 2.3 eV for holes and 0.1 for electrons, against a measured 1.2 and 2.8 (Supardan and colleagues, 2019)."], "against_photoemission": "This very pair wasn't compared. In the check's ZrO₂ on GaN, the insulator's conduction edge over the channel's valence edge is 0.32 eV below one group's measured value, and the barrier for holes is 0.75 eV above one group's measured value. This design may miss by another amount.", "quench_ps": 13.8, "partly_crystallised": false, "strongest_bragg_peak_of_the_cations": 0.316, "barriers_ev": {"electrons": 1.044, "holes": 1.648}, "r2scan_gap_at_one_k_point_ev": 2.316, "largest_force_left_ev_angstrom": 0.08, "structure_from_learned_potential": {"lattice_angstrom": [[9.567, 5.524, 0.0], [-9.567, 5.524, 0.0], [0.0, 0.0, 45.116]], "sites_fractional": [["Ga", 0.9959, 0.4974, 0.6215], ["Ga", 0.1637, 0.829, 0.621], ["Ga", 0.9946, 0.994, 0.6214], ["Ga", 0.166, 0.3292, 0.6219], ["Ga", 0.3294, 0.6631, 0.6205], ["Ga", 0.3305, 0.1624, 0.6211], ["Ga", 0.4971, 0.4976, 0.6218], ["Ga", 0.6619, 0.8248, 0.6195], ["Ga", 0.4992, 0.9981, 0.6217], ["Ga", 0.6648, 0.3329, 0.6239], ["Ga", 0.8292, 0.6638, 0.6231], ["Ga", 0.8288, 0.1617, 0.6225], ["N", 0.162, 0.6621, 0.6071], ["N", 0.3313, 0.9967, 0.6076], ["N", 0.1632, 0.1611, 0.6077], ["N", 0.3291, 0.4958, 0.6072], ["N", 0.4967, 0.8312, 0.6072], ["N", 0.4967, 0.329, 0.6081], ["N", 0.6644, 0.6591, 0.6062], ["N", 0.8296, 0.9965, 0.6076], ["N", 0.6649, 0.1667, 0.6083], ["N", 0.8309, 0.498, 0.6082], ["N", 0.9973, 0.8293, 0.6078], ["N", 0.9977, 0.3303, 0.6087], ["Ga", 0.1659, 0.6659, 0.564], ["Ga", 0.3333, 0.9997, 0.5643], ["Ga", 0.1664, 0.166, 0.5643], ["Ga", 0.3331, 0.4992, 0.5642], ["Ga", 0.4996, 0.8334, 0.564], ["Ga", 0.5002, 0.3331, 0.5648], ["Ga", 0.6667, 0.6651, 0.5638], ["Ga", 0.8332, 0.0, 0.5643], ["Ga", 0.6667, 0.1674, 0.5648], ["Ga", 0.8327, 0.4998, 0.5648], ["Ga", 0.9992, 0.8324, 0.5645], ["Ga", 0.9998, 0.3331, 0.5648], ["N", 0.0, 0.5, 0.5501], ["N", 0.1667, 0.8333, 0.5501], ["N", 0.0, 0.0, 0.5501], ["N", 0.1667, 0.3333, 0.5501], ["N", 0.3333, 0.6667, 0.5501], ["N", 0.3333, 0.1667, 0.5501], ["N", 0.5, 0.5, 0.5501], ["N", 0.6667, 0.8333, 0.5501], ["N", 0.5, 0.0, 0.5501], ["N", 0.6667, 0.3333, 0.5501], ["N", 0.8333, 0.6667, 0.5501], ["N", 0.8333, 0.1667, 0.5501], ["Ga", 0.0, 0.5, 0.5068], ["Ga", 0.1667, 0.8333, 0.5068], ["Ga", 0.0, 0.0, 0.5068], ["Ga", 0.1667, 0.3333, 0.5068], ["Ga", 0.3333, 0.6667, 0.5068], ["Ga", 0.3333, 0.1667, 0.5068], ["Ga", 0.5, 0.5, 0.5068], ["Ga", 0.6667, 0.8333, 0.5068], ["Ga", 0.5, 0.0, 0.5068], ["Ga", 0.6667, 0.3333, 0.5068], ["Ga", 0.8333, 0.6667, 0.5068], ["Ga", 0.8333, 0.1667, 0.5068], ["N", 0.1667, 0.6667, 0.4926], ["N", 0.3333, 1.0, 0.4926], ["N", 0.1667, 0.1667, 0.4926], ["N", 0.3333, 0.5, 0.4926], ["N", 0.5, 0.8333, 0.4926], ["N", 0.5, 0.3333, 0.4926], ["N", 0.6667, 0.6667, 0.4926], ["N", 0.8333, 1.0, 0.4926], ["N", 0.6667, 0.1667, 0.4926], ["N", 0.8333, 0.5, 0.4926], ["N", 0.0, 0.8333, 0.4926], ["N", 1.0, 0.3333, 0.4926], ["Ga", 0.1667, 0.6667, 0.4492], ["Ga", 0.3333, 1.0, 0.4492], ["Ga", 0.1667, 0.1667, 0.4492], ["Ga", 0.3333, 0.5, 0.4492], ["Ga", 0.5, 0.8333, 0.4492], ["Ga", 0.5, 0.3333, 0.4492], ["Ga", 0.6667, 0.6667, 0.4492], ["Ga", 0.8333, 1.0, 0.4492], ["Ga", 0.6667, 0.1667, 0.4492], ["Ga", 0.8333, 0.5, 0.4492], ["Ga", 0.0, 0.8333, 0.4492], ["Ga", 1.0, 0.3333, 0.4492], ["N", 0.0, 0.5, 0.435], ["N", 0.1667, 0.8333, 0.435], ["N", 0.0, 0.0, 0.435], ["N", 0.1667, 0.3333, 0.435], ["N", 0.3333, 0.6667, 0.435], ["N", 0.3333, 0.1667, 0.435], ["N", 0.5, 0.5, 0.435], ["N", 0.6667, 0.8333, 0.435], ["N", 0.5, 0.0, 0.435], ["N", 0.6667, 0.3333, 0.435], ["N", 0.8333, 0.6667, 0.435], ["N", 0.8333, 0.1667, 0.435], ["Ga", 0.0, 0.5, 0.3916], ["Ga", 0.1667, 0.8333, 0.3916], ["Ga", 0.0, 0.0, 0.3916], ["Ga", 0.1667, 0.3333, 0.3916], ["Ga", 0.3333, 0.6667, 0.3916], ["Ga", 0.3333, 0.1667, 0.3916], ["Ga", 0.5, 0.5, 0.3916], ["Ga", 0.6667, 0.8333, 0.3916], ["Ga", 0.5, 0.0, 0.3916], ["Ga", 0.6667, 0.3333, 0.3916], ["Ga", 0.8333, 0.6667, 0.3916], ["Ga", 0.8333, 0.1667, 0.3916], ["N", 0.1667, 0.6667, 0.3774], ["N", 0.3333, 1.0, 0.3774], ["N", 0.1667, 0.1667, 0.3774], ["N", 0.3333, 0.5, 0.3774], ["N", 0.5, 0.8333, 0.3774], ["N", 0.5, 0.3333, 0.3774], ["N", 0.6667, 0.6667, 0.3774], ["N", 0.8333, 1.0, 0.3774], ["N", 0.6667, 0.1667, 0.3774], ["N", 0.8333, 0.5, 0.3774], ["N", 0.0, 0.8333, 0.3774], ["N", 1.0, 0.3333, 0.3774], ["H", 0.3333, 1.0, 0.3548], ["H", 0.1667, 0.1667, 0.3548], ["H", 0.3333, 0.5, 0.3548], ["H", 0.5, 0.8333, 0.3548], ["H", 0.6667, 0.6667, 0.3548], ["H", 0.6667, 0.1667, 0.3548], ["H", 0.8333, 0.5, 0.3548], ["H", 0.0, 0.8333, 0.3548], ["H", 1.0, 0.3333, 0.3548], ["Ga", 0.0051, 0.5094, 0.9997], ["Ga", 0.1747, 0.8423, 0.0004], ["Ga", 0.0085, 0.01, 0.0011], ["Ga", 0.1736, 0.3428, 0.0001], ["Ga", 0.3374, 0.6736, 0.9999], ["Ga", 0.3426, 0.1755, 0.0015], ["Ga", 0.5043, 0.5066, 0.0009], ["Ga", 0.6696, 0.8376, 0.9973], ["Ga", 0.5071, 0.0093, 0.9997], ["Ga", 0.6724, 0.3425, 0.0003], ["Ga", 0.8424, 0.6768, 0.9999], ["Ga", 0.8366, 0.1745, 0.9991], ["N", 0.1716, 0.6732, 0.0143], ["N", 0.3406, 0.0078, 0.0148], ["N", 0.1739, 0.1768, 0.0148], ["N", 0.3381, 0.5077, 0.0143], ["N", 0.5047, 0.8399, 0.0135], ["N", 0.5075, 0.3428, 0.0151], ["N", 0.6728, 0.6737, 0.0137], ["N", 0.8375, 0.0073, 0.013], ["N", 0.673, 0.1753, 0.014], ["N", 0.8393, 0.5081, 0.0143], ["N", 0.0074, 0.8425, 0.0143], ["N", 0.0039, 0.3391, 0.0134], ["Ga", 0.1674, 0.6673, 0.0574], ["Ga", 0.3344, 0.0008, 0.0577], ["Ga", 0.1676, 0.1681, 0.0577], ["Ga", 0.3339, 0.501, 0.0576], ["Ga", 0.5011, 0.8342, 0.0569], ["Ga", 0.5012, 0.3347, 0.0579], ["Ga", 0.6679, 0.6682, 0.057], ["Ga", 0.8333, 0.0007, 0.0568], ["Ga", 0.6676, 0.1677, 0.0574], ["Ga", 0.8342, 0.5011, 0.0574], ["Ga", 0.0009, 0.8342, 0.0575], ["Ga", 0.0003, 0.3337, 0.0571], ["N", 0.0, 0.5, 0.0718], ["N", 0.1667, 0.8333, 0.0718], ["N", 0.0, 0.0, 0.0718], ["N", 0.1667, 0.3333, 0.0718], ["N", 0.3333, 0.6667, 0.0718], ["N", 0.3333, 0.1667, 0.0718], ["N", 0.5, 0.5, 0.0718], ["N", 0.6667, 0.8333, 0.0718], ["N", 0.5, 0.0, 0.0718], ["N", 0.6667, 0.3333, 0.0718], ["N", 0.8333, 0.6667, 0.0718], ["N", 0.8333, 0.1667, 0.0718], ["Ga", 0.0, 0.5, 0.1151], ["Ga", 0.1667, 0.8333, 0.1151], ["Ga", 0.0, 0.0, 0.1151], ["Ga", 0.1667, 0.3333, 0.1151], ["Ga", 0.3333, 0.6667, 0.1151], ["Ga", 0.3333, 0.1667, 0.1151], ["Ga", 0.5, 0.5, 0.1151], ["Ga", 0.6667, 0.8333, 0.1151], ["Ga", 0.5, 0.0, 0.1151], ["Ga", 0.6667, 0.3333, 0.1151], ["Ga", 0.8333, 0.6667, 0.1151], ["Ga", 0.8333, 0.1667, 0.1151], ["N", 0.1667, 0.6667, 0.1293], ["N", 0.3333, 1.0, 0.1293], ["N", 0.1667, 0.1667, 0.1293], ["N", 0.3333, 0.5, 0.1293], ["N", 0.5, 0.8333, 0.1293], ["N", 0.5, 0.3333, 0.1293], ["N", 0.6667, 0.6667, 0.1293], ["N", 0.8333, 1.0, 0.1293], ["N", 0.6667, 0.1667, 0.1293], ["N", 0.8333, 0.5, 0.1293], ["N", 0.0, 0.8333, 0.1293], ["N", 1.0, 0.3333, 0.1293], ["Ga", 0.1667, 0.6667, 0.1727], ["Ga", 0.3333, 1.0, 0.1727], ["Ga", 0.1667, 0.1667, 0.1727], ["Ga", 0.3333, 0.5, 0.1727], ["Ga", 0.5, 0.8333, 0.1727], ["Ga", 0.5, 0.3333, 0.1727], ["Ga", 0.6667, 0.6667, 0.1727], ["Ga", 0.8333, 1.0, 0.1727], ["Ga", 0.6667, 0.1667, 0.1727], ["Ga", 0.8333, 0.5, 0.1727], ["Ga", 0.0, 0.8333, 0.1727], ["Ga", 1.0, 0.3333, 0.1727], ["N", 0.0, 0.5, 0.1869], ["N", 0.1667, 0.8333, 0.1869], ["N", 0.0, 0.0, 0.1869], ["N", 0.1667, 0.3333, 0.1869], ["N", 0.3333, 0.6667, 0.1869], ["N", 0.3333, 0.1667, 0.1869], ["N", 0.5, 0.5, 0.1869], ["N", 0.6667, 0.8333, 0.1869], ["N", 0.5, 0.0, 0.1869], ["N", 0.6667, 0.3333, 0.1869], ["N", 0.8333, 0.6667, 0.1869], ["N", 0.8333, 0.1667, 0.1869], ["Ga", 0.0, 0.5, 0.2303], ["Ga", 0.1667, 0.8333, 0.2303], ["Ga", 0.0, 0.0, 0.2303], ["Ga", 0.1667, 0.3333, 0.2303], ["Ga", 0.3333, 0.6667, 0.2303], ["Ga", 0.3333, 0.1667, 0.2303], ["Ga", 0.5, 0.5, 0.2303], ["Ga", 0.6667, 0.8333, 0.2303], ["Ga", 0.5, 0.0, 0.2303], ["Ga", 0.6667, 0.3333, 0.2303], ["Ga", 0.8333, 0.6667, 0.2303], ["Ga", 0.8333, 0.1667, 0.2303], ["N", 0.1667, 0.6667, 0.2445], ["N", 0.3333, 1.0, 0.2445], ["N", 0.1667, 0.1667, 0.2445], ["N", 0.3333, 0.5, 0.2445], ["N", 0.5, 0.8333, 0.2445], ["N", 0.5, 0.3333, 0.2445], ["N", 0.6667, 0.6667, 0.2445], ["N", 0.8333, 1.0, 0.2445], ["N", 0.6667, 0.1667, 0.2445], ["N", 0.8333, 0.5, 0.2445], ["N", 0.0, 0.8333, 0.2445], ["N", 1.0, 0.3333, 0.2445], ["H", 0.3333, 1.0, 0.2671], ["H", 0.1667, 0.1667, 0.2671], ["H", 0.3333, 0.5, 0.2671], ["H", 0.5, 0.8333, 0.2671], ["H", 0.6667, 0.6667, 0.2671], ["H", 0.6667, 0.1667, 0.2671], ["H", 0.8333, 0.5, 0.2671], ["H", 0.0, 0.8333, 0.2671], ["H", 1.0, 0.3333, 0.2671], ["O", 0.4999, 0.5125, 0.7187], ["Zr", 0.166, 0.6582, 0.6891], ["O", 0.6055, 0.0122, 0.8337], ["O", 0.9154, 0.8886, 0.9099], ["O", 0.1785, 0.7678, 0.9003], ["O", 0.8549, 0.3374, 0.9039], ["O", 0.2995, 0.5532, 0.7834], ["O", 0.316, 0.6536, 0.6612], ["O", 0.6422, 0.8778, 0.7067], ["O", 0.0292, 0.0356, 0.96], ["O", 0.8657, 0.2846, 0.784], ["O", 0.2061, 0.0371, 0.9096], ["O", 0.2775, 0.914, 0.7729], ["Lu", 0.8448, 0.0064, 0.9352], ["O", 0.5966, 0.7429, 0.8448], ["Zr", 0.7632, 0.7753, 0.8844], ["O", 0.859, 0.8186, 0.8449], ["O", 0.824, 0.2988, 0.7157], ["Lu", 0.3017, 0.4351, 0.7442], ["O", 0.1104, 0.2984, 0.7695], ["O", 0.3222, 0.3674, 0.9081], ["Zr", 0.0122, 0.3642, 0.9341], ["O", 0.7214, 0.9377, 0.892], ["O", 0.3195, 0.1496, 0.6639], ["Zr", 0.1404, 0.1368, 0.6884], ["Zr", 0.7174, 0.6706, 0.818], ["Lu", 0.8313, 0.5217, 0.6936], ["O", 0.0266, 0.5628, 0.8534], ["O", 0.1835, 0.8229, 0.6619], ["O", 0.0948, 0.6154, 0.7895], ["O", 0.6571, 0.3915, 0.7239], ["Lu", 0.2388, 0.051, 0.8639], ["Lu", 0.4878, 0.422, 0.8765], ["O", 0.7102, 0.0678, 0.7477], ["Lu", 0.994, 0.8252, 0.7454], ["O", 0.8427, 0.9094, 0.7429], ["O", 0.4099, 0.1144, 0.8327], ["Zr", 0.6266, 0.8492, 0.7516], ["O", 0.8078, 0.5636, 0.8345], ["Lu", 0.4901, 0.3411, 0.6896], ["O", 0.1834, 0.3607, 0.9578], ["Zr", 0.1387, 0.2828, 0.8702], ["O", 0.4781, 0.1256, 0.7178], ["Lu", 0.3589, 0.8598, 0.9344], ["O", 0.9861, 0.279, 0.8406], ["O", 0.3184, 0.8231, 0.7127], ["Zr", 0.0113, 0.6838, 0.8193], ["Lu", 0.554, 0.3142, 0.8117], ["O", 0.1922, 0.8496, 0.96], ["Zr", 0.4115, 0.9671, 0.8078], ["O", 0.2577, 0.5066, 0.8426], ["Zr", 0.8161, 0.448, 0.8733], ["O", 0.4983, 0.0078, 0.663], ["O", 0.6207, 0.3585, 0.8965], ["Zr", 0.709, 0.2708, 0.7535], ["O", 0.672, 0.3542, 0.9593], ["O", 0.824, 0.1605, 0.6634], ["O", 0.8601, 0.6819, 0.959], ["O", 0.0127, 0.5055, 0.959], ["Lu", 0.6652, 0.081, 0.6957], ["O", 0.3513, 0.1999, 0.9616], ["O", 0.6652, 0.3538, 0.6644], ["O", 0.9949, 0.5015, 0.6645], ["Zr", 0.3335, 0.9841, 0.6887], ["Lu", 0.0335, 0.8033, 0.9283], ["O", 0.7932, 0.6726, 0.7239], ["Lu", 0.0049, 0.9773, 0.8139], ["O", 0.1637, 0.9813, 0.714], ["O", 0.0003, 0.1594, 0.7138], ["O", 0.5783, 0.6094, 0.9038], ["O", 0.8534, 0.0364, 0.7999], ["O", 0.441, 0.6925, 0.7365], ["Lu", 0.4766, 0.6603, 0.6879], ["O", 0.8385, 0.1888, 0.9556], ["O", 0.5183, 0.0278, 0.959], ["Zr", 0.5466, 0.9026, 0.8727], ["O", 0.0682, 0.0877, 0.8537], ["Lu", 0.6465, 0.198, 0.9295], ["O", 0.4086, 0.7273, 0.8993], ["O", 0.986, 0.9809, 0.663], ["O", 0.5443, 0.1463, 0.7823], ["O", 0.5414, 0.492, 0.8305], ["Zr", 0.3887, 0.5586, 0.9306], ["Lu", 0.2755, 0.7215, 0.7563], ["Zr", 0.2139, 0.6422, 0.8755], ["O", 0.6802, 0.8484, 0.9573], ["O", 0.9095, 0.7563, 0.7909], ["Lu", 0.9965, 0.3245, 0.6886], ["O", 0.4708, 0.8292, 0.7864], ["Lu", 0.3138, 0.1245, 0.7525], ["O", 0.4762, 0.4887, 0.6619], ["Zr", 0.4231, 0.6591, 0.8178], ["O", 0.1822, 0.506, 0.7145], ["O", 0.147, 0.2936, 0.6626], ["Zr", 0.9367, 0.1202, 0.7581], ["Zr", 0.7947, 0.1738, 0.8223], ["O", 0.3449, 0.6775, 0.9581], ["O", 0.1657, 0.4793, 0.902], ["O", 0.6168, 0.6793, 0.7801], ["Zr", 0.6312, 0.5232, 0.7508], ["O", 0.7176, 0.4359, 0.7789], ["O", 0.6493, 0.7868, 0.6587], ["Zr", 0.2042, 0.1807, 0.9362], ["O", 0.3085, 0.2704, 0.8564], ["O", 0.505, 0.0183, 0.8989], ["Lu", 0.0946, 0.4258, 0.8029], ["O", 0.3576, 0.7851, 0.8413], ["O", 0.0352, 0.1988, 0.9092], ["Lu", 0.6856, 0.5277, 0.9364], ["O", 0.1432, 0.8805, 0.831], ["O", 0.4398, 0.3459, 0.7706], ["O", 0.0935, 0.0417, 0.7698], ["O", 0.5062, 0.5219, 0.9593], ["O", 0.7245, 0.3, 0.8399], ["O", 0.0316, 0.662, 0.7201], ["Lu", 0.8104, 0.8312, 0.6884], ["O", 0.8327, 0.672, 0.6639], ["O", 0.8367, 0.6243, 0.8965], ["O", 0.2926, 0.2572, 0.7184]]}, "structure_after_r2scan": {"lattice_angstrom": [[9.567, 5.524, 0.0], [-9.567, 5.524, 0.0], [0.0, 0.0, 45.116]], "sites_fractional": [["Ga", 0.995, 0.4946, 0.6217], ["Ga", 0.1636, 0.8274, 0.6211], ["Ga", 0.9938, 0.9916, 0.6217], ["Ga", 0.1651, 0.3268, 0.6223], ["Ga", 0.3294, 0.6611, 0.6203], ["Ga", 0.33, 0.1604, 0.6213], ["Ga", 0.4966, 0.4958, 0.6218], ["Ga", 0.662, 0.8228, 0.6199], ["Ga", 0.4992, 0.9965, 0.6217], ["Ga", 0.6643, 0.3315, 0.6239], ["Ga", 0.8292, 0.6615, 0.6234], ["Ga", 0.8283, 0.1596, 0.6226], ["N", 0.1616, 0.6603, 0.6073], ["N", 0.3312, 0.995, 0.6077], ["N", 0.1626, 0.1591, 0.6079], ["N", 0.3285, 0.4937, 0.6072], ["N", 0.4968, 0.8294, 0.6074], ["N", 0.496, 0.3272, 0.6081], ["N", 0.6645, 0.6575, 0.6065], ["N", 0.8294, 0.9944, 0.6077], ["N", 0.6646, 0.1651, 0.6083], ["N", 0.8309, 0.4963, 0.6083], ["N", 0.997, 0.8275, 0.6079], ["N", 0.9974, 0.3284, 0.6087], ["Ga", 0.1657, 0.6657, 0.5641], ["Ga", 0.3333, 0.9996, 0.5644], ["Ga", 0.1663, 0.1658, 0.5645], ["Ga", 0.3328, 0.4989, 0.5643], ["Ga", 0.4997, 0.8332, 0.5642], ["Ga", 0.5, 0.3328, 0.5648], ["Ga", 0.6668, 0.665, 0.564], ["Ga", 0.8331, 0.9997, 0.5644], ["Ga", 0.6666, 0.1672, 0.5649], ["Ga", 0.8327, 0.4998, 0.5649], ["Ga", 0.9991, 0.8322, 0.5646], ["Ga", 0.9998, 0.3328, 0.5649], ["N", 0.0, 0.5, 0.5501], ["N", 0.1667, 0.8333, 0.5501], ["N", 0.0, 0.0, 0.5501], ["N", 0.1667, 0.3333, 0.5501], ["N", 0.3333, 0.6667, 0.5501], ["N", 0.3333, 0.1667, 0.5501], ["N", 0.5, 0.5, 0.5501], ["N", 0.6667, 0.8333, 0.5501], ["N", 0.5, 0.0, 0.5501], ["N", 0.6667, 0.3333, 0.5501], ["N", 0.8333, 0.6667, 0.5501], ["N", 0.8333, 0.1667, 0.5501], ["Ga", 0.0, 0.5, 0.5068], ["Ga", 0.1667, 0.8333, 0.5068], ["Ga", 0.0, 0.0, 0.5068], ["Ga", 0.1667, 0.3333, 0.5068], ["Ga", 0.3333, 0.6667, 0.5068], ["Ga", 0.3333, 0.1667, 0.5068], ["Ga", 0.5, 0.5, 0.5068], ["Ga", 0.6667, 0.8333, 0.5068], ["Ga", 0.5, 0.0, 0.5068], ["Ga", 0.6667, 0.3333, 0.5068], ["Ga", 0.8333, 0.6667, 0.5068], ["Ga", 0.8333, 0.1667, 0.5068], ["N", 0.1667, 0.6667, 0.4926], ["N", 0.3333, 1.0, 0.4926], ["N", 0.1667, 0.1667, 0.4926], ["N", 0.3333, 0.5, 0.4926], ["N", 0.5, 0.8333, 0.4926], ["N", 0.5, 0.3333, 0.4926], ["N", 0.6667, 0.6667, 0.4926], ["N", 0.8333, 1.0, 0.4926], ["N", 0.6667, 0.1667, 0.4926], ["N", 0.8333, 0.5, 0.4926], ["N", 0.0, 0.8333, 0.4926], ["N", 1.0, 0.3333, 0.4926], ["Ga", 0.1667, 0.6667, 0.4492], ["Ga", 0.3333, 1.0, 0.4492], ["Ga", 0.1667, 0.1667, 0.4492], ["Ga", 0.3333, 0.5, 0.4492], ["Ga", 0.5, 0.8333, 0.4492], ["Ga", 0.5, 0.3333, 0.4492], ["Ga", 0.6667, 0.6667, 0.4492], ["Ga", 0.8333, 1.0, 0.4492], ["Ga", 0.6667, 0.1667, 0.4492], ["Ga", 0.8333, 0.5, 0.4492], ["Ga", 0.0, 0.8333, 0.4492], ["Ga", 1.0, 0.3333, 0.4492], ["N", 0.0, 0.5, 0.435], ["N", 0.1667, 0.8333, 0.435], ["N", 0.0, 0.0, 0.435], ["N", 0.1667, 0.3333, 0.435], ["N", 0.3333, 0.6667, 0.435], ["N", 0.3333, 0.1667, 0.435], ["N", 0.5, 0.5, 0.435], ["N", 0.6667, 0.8333, 0.435], ["N", 0.5, 0.0, 0.435], ["N", 0.6667, 0.3333, 0.435], ["N", 0.8333, 0.6667, 0.435], ["N", 0.8333, 0.1667, 0.435], ["Ga", 0.0, 0.5, 0.3916], ["Ga", 0.1667, 0.8333, 0.3916], ["Ga", 0.0, 0.0, 0.3916], ["Ga", 0.1667, 0.3333, 0.3916], ["Ga", 0.3333, 0.6667, 0.3916], ["Ga", 0.3333, 0.1667, 0.3916], ["Ga", 0.5, 0.5, 0.3916], ["Ga", 0.6667, 0.8333, 0.3916], ["Ga", 0.5, 0.0, 0.3916], ["Ga", 0.6667, 0.3333, 0.3916], ["Ga", 0.8333, 0.6667, 0.3916], ["Ga", 0.8333, 0.1667, 0.3916], ["N", 0.1667, 0.6667, 0.3774], ["N", 0.3333, 1.0, 0.3774], ["N", 0.1667, 0.1667, 0.3774], ["N", 0.3333, 0.5, 0.3774], ["N", 0.5, 0.8333, 0.3774], ["N", 0.5, 0.3333, 0.3774], ["N", 0.6667, 0.6667, 0.3774], ["N", 0.8333, 1.0, 0.3774], ["N", 0.6667, 0.1667, 0.3774], ["N", 0.8333, 0.5, 0.3774], ["N", 0.0, 0.8333, 0.3774], ["N", 1.0, 0.3333, 0.3774], ["H", 0.3333, 1.0, 0.3548], ["H", 0.1667, 0.1667, 0.3548], ["H", 0.3333, 0.5, 0.3548], ["H", 0.5, 0.8333, 0.3548], ["H", 0.6667, 0.6667, 0.3548], ["H", 0.6667, 0.1667, 0.3548], ["H", 0.8333, 0.5, 0.3548], ["H", 0.0, 0.8333, 0.3548], ["H", 1.0, 0.3333, 0.3548], ["Ga", 0.003, 0.5074, 0.9997], ["Ga", 0.1722, 0.8402, 0.0002], ["Ga", 0.0057, 0.0085, 0.0011], ["Ga", 0.1713, 0.3409, 0.9999], ["Ga", 0.3359, 0.672, 0.0001], ["Ga", 0.3401, 0.1739, 0.0015], ["Ga", 0.5024, 0.5055, 0.0009], ["Ga", 0.6681, 0.8363, 0.9979], ["Ga", 0.5042, 0.007, 0.9997], ["Ga", 0.67, 0.3401, 0.0004], ["Ga", 0.8399, 0.6743, 0.9999], ["Ga", 0.8341, 0.1719, 0.9991], ["N", 0.1698, 0.6715, 0.0142], ["N", 0.338, 0.006, 0.0147], ["N", 0.1719, 0.1753, 0.0148], ["N", 0.3362, 0.5061, 0.0143], ["N", 0.5028, 0.8385, 0.0136], ["N", 0.5055, 0.3413, 0.015], ["N", 0.6711, 0.672, 0.0138], ["N", 0.8356, 0.0061, 0.0134], ["N", 0.6706, 0.1732, 0.0139], ["N", 0.8373, 0.5059, 0.0143], ["N", 0.0053, 0.8409, 0.0141], ["N", 0.0019, 0.3374, 0.0133], ["Ga", 0.1671, 0.6671, 0.0574], ["Ga", 0.334, 0.0005, 0.0576], ["Ga", 0.1673, 0.168, 0.0577], ["Ga", 0.3335, 0.5007, 0.0576], ["Ga", 0.5007, 0.8341, 0.057], ["Ga", 0.501, 0.3346, 0.0578], ["Ga", 0.6676, 0.6678, 0.0571], ["Ga", 0.8331, 0.0007, 0.0569], ["Ga", 0.6672, 0.1674, 0.0573], ["Ga", 0.8339, 0.5008, 0.0574], ["Ga", 0.0007, 0.8341, 0.0574], ["Ga", 1.0, 0.3335, 0.057], ["N", 0.0, 0.5, 0.0718], ["N", 0.1667, 0.8333, 0.0718], ["N", 0.0, 0.0, 0.0718], ["N", 0.1667, 0.3333, 0.0718], ["N", 0.3333, 0.6667, 0.0718], ["N", 0.3333, 0.1667, 0.0718], ["N", 0.5, 0.5, 0.0718], ["N", 0.6667, 0.8333, 0.0718], ["N", 0.5, 0.0, 0.0718], ["N", 0.6667, 0.3333, 0.0718], ["N", 0.8333, 0.6667, 0.0718], ["N", 0.8333, 0.1667, 0.0718], ["Ga", 0.0, 0.5, 0.1151], ["Ga", 0.1667, 0.8333, 0.1151], ["Ga", 0.0, 0.0, 0.1151], ["Ga", 0.1667, 0.3333, 0.1151], ["Ga", 0.3333, 0.6667, 0.1151], ["Ga", 0.3333, 0.1667, 0.1151], ["Ga", 0.5, 0.5, 0.1151], ["Ga", 0.6667, 0.8333, 0.1151], ["Ga", 0.5, 0.0, 0.1151], ["Ga", 0.6667, 0.3333, 0.1151], ["Ga", 0.8333, 0.6667, 0.1151], ["Ga", 0.8333, 0.1667, 0.1151], ["N", 0.1667, 0.6667, 0.1293], ["N", 0.3333, 1.0, 0.1293], ["N", 0.1667, 0.1667, 0.1293], ["N", 0.3333, 0.5, 0.1293], ["N", 0.5, 0.8333, 0.1293], ["N", 0.5, 0.3333, 0.1293], ["N", 0.6667, 0.6667, 0.1293], ["N", 0.8333, 1.0, 0.1293], ["N", 0.6667, 0.1667, 0.1293], ["N", 0.8333, 0.5, 0.1293], ["N", 0.0, 0.8333, 0.1293], ["N", 1.0, 0.3333, 0.1293], ["Ga", 0.1667, 0.6667, 0.1727], ["Ga", 0.3333, 1.0, 0.1727], ["Ga", 0.1667, 0.1667, 0.1727], ["Ga", 0.3333, 0.5, 0.1727], ["Ga", 0.5, 0.8333, 0.1727], ["Ga", 0.5, 0.3333, 0.1727], ["Ga", 0.6667, 0.6667, 0.1727], ["Ga", 0.8333, 1.0, 0.1727], ["Ga", 0.6667, 0.1667, 0.1727], ["Ga", 0.8333, 0.5, 0.1727], ["Ga", 0.0, 0.8333, 0.1727], ["Ga", 1.0, 0.3333, 0.1727], ["N", 0.0, 0.5, 0.1869], ["N", 0.1667, 0.8333, 0.1869], ["N", 0.0, 0.0, 0.1869], ["N", 0.1667, 0.3333, 0.1869], ["N", 0.3333, 0.6667, 0.1869], ["N", 0.3333, 0.1667, 0.1869], ["N", 0.5, 0.5, 0.1869], ["N", 0.6667, 0.8333, 0.1869], ["N", 0.5, 0.0, 0.1869], ["N", 0.6667, 0.3333, 0.1869], ["N", 0.8333, 0.6667, 0.1869], ["N", 0.8333, 0.1667, 0.1869], ["Ga", 0.0, 0.5, 0.2303], ["Ga", 0.1667, 0.8333, 0.2303], ["Ga", 0.0, 0.0, 0.2303], ["Ga", 0.1667, 0.3333, 0.2303], ["Ga", 0.3333, 0.6667, 0.2303], ["Ga", 0.3333, 0.1667, 0.2303], ["Ga", 0.5, 0.5, 0.2303], ["Ga", 0.6667, 0.8333, 0.2303], ["Ga", 0.5, 0.0, 0.2303], ["Ga", 0.6667, 0.3333, 0.2303], ["Ga", 0.8333, 0.6667, 0.2303], ["Ga", 0.8333, 0.1667, 0.2303], ["N", 0.1667, 0.6667, 0.2445], ["N", 0.3333, 1.0, 0.2445], ["N", 0.1667, 0.1667, 0.2445], ["N", 0.3333, 0.5, 0.2445], ["N", 0.5, 0.8333, 0.2445], ["N", 0.5, 0.3333, 0.2445], ["N", 0.6667, 0.6667, 0.2445], ["N", 0.8333, 1.0, 0.2445], ["N", 0.6667, 0.1667, 0.2445], ["N", 0.8333, 0.5, 0.2445], ["N", 0.0, 0.8333, 0.2445], ["N", 1.0, 0.3333, 0.2445], ["H", 0.3333, 1.0, 0.2671], ["H", 0.1667, 0.1667, 0.2671], ["H", 0.3333, 0.5, 0.2671], ["H", 0.5, 0.8333, 0.2671], ["H", 0.6667, 0.6667, 0.2671], ["H", 0.6667, 0.1667, 0.2671], ["H", 0.8333, 0.5, 0.2671], ["H", 0.0, 0.8333, 0.2671], ["H", 1.0, 0.3333, 0.2671], ["O", 0.5005, 0.5081, 0.719], ["Zr", 0.1646, 0.6533, 0.688], ["O", 0.5924, 0.9991, 0.8329], ["O", 0.9067, 0.878, 0.9104], ["O", 0.1729, 0.7612, 0.8996], ["O", 0.8459, 0.3276, 0.9041], ["O", 0.2866, 0.5406, 0.7835], ["O", 0.3151, 0.649, 0.661], ["O", 0.6365, 0.8641, 0.7076], ["O", 0.022, 0.0349, 0.9602], ["O", 0.8496, 0.2653, 0.7837], ["O", 0.1965, 0.0269, 0.9101], ["O", 0.2533, 0.894, 0.7717], ["Lu", 0.838, 0.0004, 0.9342], ["O", 0.5865, 0.7296, 0.8444], ["Zr", 0.7572, 0.7654, 0.8843], ["O", 0.8526, 0.8045, 0.8449], ["O", 0.8172, 0.2856, 0.716], ["Lu", 0.2994, 0.4283, 0.7447], ["O", 0.1, 0.2875, 0.7685], ["O", 0.3149, 0.3601, 0.9084], ["Zr", 0.0051, 0.3577, 0.9342], ["O", 0.7134, 0.9273, 0.8913], ["O", 0.319, 0.1455, 0.664], ["Zr", 0.1382, 0.1305, 0.6884], ["Zr", 0.7052, 0.6581, 0.8182], ["Lu", 0.8295, 0.5139, 0.6941], ["O", 0.0153, 0.5512, 0.8538], ["O", 0.1825, 0.8198, 0.6619], ["O", 0.0792, 0.5984, 0.7898], ["O", 0.6512, 0.3822, 0.7232], ["Lu", 0.2295, 0.0371, 0.8643], ["Lu", 0.4786, 0.4131, 0.8765], ["O", 0.6974, 0.053, 0.748], ["Lu", 0.9962, 0.8187, 0.7464], ["O", 0.8369, 0.8981, 0.7433], ["O", 0.4016, 0.1008, 0.8332], ["Zr", 0.615, 0.8356, 0.7523], ["O", 0.7945, 0.549, 0.8343], ["Lu", 0.4873, 0.3372, 0.6893], ["O", 0.178, 0.3563, 0.9578], ["Zr", 0.1282, 0.2701, 0.8697], ["O", 0.482, 0.1168, 0.7181], ["Lu", 0.3525, 0.852, 0.934], ["O", 0.976, 0.2652, 0.8404], ["O", 0.3183, 0.8156, 0.7118], ["Zr", 0.9993, 0.6701, 0.8193], ["Lu", 0.5439, 0.3002, 0.8117], ["O", 0.185, 0.8411, 0.9598], ["Zr", 0.3885, 0.9485, 0.8074], ["O", 0.2465, 0.4937, 0.8428], ["Zr", 0.8057, 0.435, 0.8729], ["O", 0.4972, 0.0027, 0.663], ["O", 0.6112, 0.3494, 0.8966], ["Zr", 0.6894, 0.2496, 0.7523], ["O", 0.6657, 0.3474, 0.9594], ["O", 0.8227, 0.1557, 0.6633], ["O", 0.8538, 0.674, 0.9591], ["O", 0.0069, 0.4995, 0.959], ["Lu", 0.6629, 0.0678, 0.6954], ["O", 0.3436, 0.1948, 0.9616], ["O", 0.6636, 0.3525, 0.6642], ["O", 0.9917, 0.4941, 0.6646], ["Zr", 0.3332, 0.9793, 0.6891], ["Lu", 0.0261, 0.7918, 0.9276], ["O", 0.7965, 0.6623, 0.7244], ["Lu", 0.995, 0.9644, 0.8137], ["O", 0.1636, 0.9764, 0.714], ["O", 0.9932, 0.1465, 0.7136], ["O", 0.5712, 0.6016, 0.9037], ["O", 0.8441, 0.022, 0.7999], ["O", 0.4308, 0.6793, 0.7371], ["Lu", 0.4733, 0.6543, 0.6882], ["O", 0.8323, 0.1824, 0.9558], ["O", 0.5103, 0.0215, 0.959], ["Zr", 0.5378, 0.8925, 0.8722], ["O", 0.0585, 0.0739, 0.8536], ["Lu", 0.6388, 0.1909, 0.9292], ["O", 0.4003, 0.7178, 0.8992], ["O", 0.9841, 0.9741, 0.6632], ["O", 0.5138, 0.1284, 0.7806], ["O", 0.5297, 0.4778, 0.8302], ["Zr", 0.3811, 0.5515, 0.9306], ["Lu", 0.2567, 0.7045, 0.7549], ["Zr", 0.2048, 0.6314, 0.8752], ["O", 0.6788, 0.8461, 0.9581], ["O", 0.8996, 0.7441, 0.7909], ["Lu", 0.994, 0.318, 0.6898], ["O", 0.4545, 0.8162, 0.7864], ["Lu", 0.3092, 0.1172, 0.7532], ["O", 0.4742, 0.4853, 0.6618], ["Zr", 0.4109, 0.647, 0.8176], ["O", 0.1783, 0.499, 0.7141], ["O", 0.1435, 0.2878, 0.6629], ["Zr", 0.9263, 0.1078, 0.7578], ["Zr", 0.7837, 0.158, 0.8221], ["O", 0.3419, 0.6733, 0.9583], ["O", 0.1584, 0.4727, 0.9026], ["O", 0.6082, 0.6676, 0.78], ["Zr", 0.631, 0.5151, 0.7508], ["O", 0.7057, 0.4163, 0.7785], ["O", 0.6498, 0.7854, 0.6592], ["Zr", 0.1973, 0.1742, 0.936], ["O", 0.299, 0.2559, 0.8575], ["O", 0.4983, 0.0095, 0.8986], ["Lu", 0.0814, 0.4107, 0.8024], ["O", 0.3476, 0.7726, 0.8414], ["O", 0.0274, 0.1911, 0.9089], ["Lu", 0.679, 0.5206, 0.9364], ["O", 0.1396, 0.8682, 0.8303], ["O", 0.4329, 0.3397, 0.7705], ["O", 0.0891, 0.0344, 0.7702], ["O", 0.501, 0.5174, 0.9594], ["O", 0.7145, 0.2858, 0.8398], ["O", 0.0368, 0.6553, 0.7211], ["Lu", 0.81, 0.8242, 0.6892], ["O", 0.8329, 0.6664, 0.6643], ["O", 0.8298, 0.6144, 0.8965], ["O", 0.2906, 0.2506, 0.7184]]}, "definitions": "The barrier for holes is the channel's valence edge less the insulator's, and that for electrons is the insulator's conduction edge less the channel's. By our own rule, the glass's valence edge passes over one filled level for every 20 anions, which in oxides usually puts it 0.2 to 0.7 eV under the highest, and with nitrogen can put it further. Its conduction edge passes over up to as many empty levels that are spread over fewer than ten atoms.", "run_times": ["r²SCAN and HSE06 on the channel's crystal (4 atoms): 11 s on 16 vCPUs (Intel Xeon).", "melt, quench and vibrations of the glass with PET-MAD, 6 runs (99 atoms): 1,345 to 3,132 s each on 4 vCPUs (AMD EPYC, Intel Xeon).", "r²SCAN relaxation of the glass in the DFT code, 6 runs (99 atoms): 239 to 642 s each on 16 vCPUs (AMD EPYC, Intel Xeon).", "levels of the glass in the DFT code, once with HSE06 and twice with dielectric-dependent PBE0, 6 runs (99 atoms): 578 to 1,385 s each on 16 vCPUs (AMD EPYC, Intel Xeon).", "melt and quench of the insulator on the channel with PET-MAD, 10 runs (287 atoms): 1,192 to 1,655 s each on 16 vCPUs (AMD EPYC).", "r²SCAN relaxation of the stack in the DFT code, 10 runs (377 atoms): 521 to 1,500 s each on 16 vCPUs (Intel Xeon)."]}